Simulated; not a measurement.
{"formula": "AgSO4", "space_group": "C2/c", "property": "infrared spectrum", "method": {"name": "r²SCAN, from the harmonic vibrations at Γ and the Born charges, with those charges from Berry phases, and with the electronic permittivity in HSE06", "program": "dft", "known_error": "In our tests of r²SCAN on 200 measured infrared and Raman lines of 41 crystals, half of the frequencies were within 1.6% and nine in ten within 7%, soft ones worst, but no intensity was compared with a measurement; none of those tests was on a magnet."}, "notes": ["In our tests HSE06's electronic permittivity was 5% below the measured one in MnO, and 7 to 25% below PBEsol+U's in four oxides.", "By symmetry, the optical modes are 30Ag + 30Bg, seen in Raman spectra alone; and 41Au + 40Bu, seen in infrared spectra alone.", "Only a few kinds of bond are examined in naming a mode's motion, so it may also stretch others.", "The lines are at their harmonic, transverse frequencies. Stability away from Γ wasn't calculated. Intensities are areas, averaged over directions and for a mole of the formula as it's written. A relative one has the largest as 100, and is null where symmetry forbids the line. Brackets give the direction of the field that is absorbed. Only the main shares of the kinetic energy are given.", "The remaining notes are on the crystal's structure and ground state.", "r²SCAN can choose the wrong magnetic order, or give one to a crystal that really has none."], "caution": "The crystal's structure or ground state is in some doubt; see the notes after the results.", "structure": {"cell": {"a": 13.017, "b": 13.772, "c": 9.507, "beta": 132.32}, "sites": [["Ag", "4a", 0, 0, 0], ["Ag", "4b", 0, 0.5, 0], ["Ag", "4c", 0.25, 0.25, 0], ["Ag", "4d", 0.25, 0.25, 0.5], ["S", "8f", 0.0285, 0.2356, 0.0556], ["S", "8f", 0.2294, 0.4764, 0.96], ["O", "8f", 0.0589, 0.2621, 0.9362], ["O", "8f", 0.0839, 0.1378, 0.1418], ["O", "8f", 0.0946, 0.3052, 0.2153], ["O", "8f", 0.1243, 0.2415, 0.5734], ["O", "8f", 0.133, 0.4282, 0.7718], ["O", "8f", 0.155, 0.4589, 0.4906], ["O", "8f", 0.1696, 0.0402, 0.5195], ["O", "8f", 0.1962, 0.1019, 0.894]], "relaxed_in": "r²SCAN", "starting_structure": "a calculated one from the Materials Cloud three-dimensional crystals database, as copied in the data set Massive Atomic Diversity"}, "values": {"infrared_active_lines": 81, "strongest_line_cm-1": 1036, "its_intensity_km_per_mol": 2385, "total_intensity_km_per_mol": 6967, "highest_polar_longitudinal_frequency_cm-1": 1184, "lines": [{"frequency_cm-1": 30, "symmetry": "Bu (⊥ b)", "relative_intensity": 0, "raman_active": false, "kinetic_energy": "Ag 69%, O 28%"}, {"frequency_cm-1": 37, "symmetry": "Au (∥ b)", "relative_intensity": 0, "raman_active": false, "kinetic_energy": "Ag 74%, O 22%"}, {"frequency_cm-1": 44, "symmetry": "Au (∥ b)", "relative_intensity": 0, "raman_active": false, "kinetic_energy": "Ag 73%, O 24%"}, {"frequency_cm-1": 46, "symmetry": "Bu (⊥ b)", "relative_intensity": 0, "raman_active": false, "kinetic_energy": "Ag 64%, O 27%"}, {"frequency_cm-1": 55, "symmetry": "Bu (⊥ b)", "relative_intensity": 0, "raman_active": false, "kinetic_energy": "Ag 70%, O 24%"}, {"frequency_cm-1": 56, "symmetry": "Au (∥ b)", "relative_intensity": 0, "raman_active": false, "kinetic_energy": "Ag 79%, O 17%"}, {"frequency_cm-1": 62, "symmetry": "Bg", "relative_intensity": null, "raman_active": true, "kinetic_energy": "O 87%"}, {"frequency_cm-1": 63, "symmetry": "Bu (⊥ b)", "relative_intensity": 0, "raman_active": false, "kinetic_energy": "Ag 63%, O 25%"}, {"frequency_cm-1": 64, "symmetry": "Au (∥ b)", "relative_intensity": 0, "raman_active": false, "kinetic_energy": "Ag 76%, O 18%"}, {"frequency_cm-1": 65, "symmetry": "Ag", "relative_intensity": null, "raman_active": true, "kinetic_energy": "O 84%, S 16%"}, {"frequency_cm-1": 72, "symmetry": "Bu (⊥ b)", "relative_intensity": 0, "raman_active": false, "kinetic_energy": "Ag 84%"}, {"frequency_cm-1": 77, "symmetry": "Au (∥ b)", "relative_intensity": 0, "raman_active": false, "kinetic_energy": "Ag 77%, O 19%"}, {"frequency_cm-1": 79, "symmetry": "Bu (⊥ b)", "relative_intensity": 0, "raman_active": false, "kinetic_energy": "Ag 84%"}, {"frequency_cm-1": 83, "symmetry": "Au (∥ b)", "relative_intensity": 0, "raman_active": false, "kinetic_energy": "Ag 79%, O 17%"}, {"frequency_cm-1": 84, "symmetry": "Bu (⊥ b)", "relative_intensity": 0, "raman_active": false, "kinetic_energy": "Ag 75%, O 19%"}, {"frequency_cm-1": 87, "symmetry": "Bg", "relative_intensity": null, "raman_active": true, "kinetic_energy": "O 83%, S 17%", "motion": "shifts SO₄ groups"}, {"frequency_cm-1": 88, "symmetry": "Ag", "relative_intensity": null, "raman_active": true, "kinetic_energy": "O 88%", "motion": "turns SO₄ groups"}, {"frequency_cm-1": 90, "symmetry": "Au (∥ b)", "relative_intensity": 0, "raman_active": false, "kinetic_energy": "Ag 59%, O 31%"}, {"frequency_cm-1": 99, "symmetry": "Ag", "relative_intensity": null, "raman_active": true, "kinetic_energy": "O 86%"}, {"frequency_cm-1": 101, "symmetry": "Bu (⊥ b)", "relative_intensity": 0, "raman_active": false, "kinetic_energy": "Ag 55%, O 39%"}, {"frequency_cm-1": 104, "symmetry": "Au (∥ b)", "relative_intensity": 0, "raman_active": false, "kinetic_energy": "Ag 75%, O 20%"}, {"frequency_cm-1": 105, "symmetry": "Bg", "relative_intensity": null, "raman_active": true, "kinetic_energy": "O 75%, S 25%", "motion": "shifts SO₄ groups"}, {"frequency_cm-1": 112, "symmetry": "Bu (⊥ b)", "relative_intensity": 0, "raman_active": false, "kinetic_energy": "O 74%, Ag 20%", "motion": "turns SO₄ groups"}, {"frequency_cm-1": 114, "symmetry": "Au (∥ b)", "relative_intensity": 0, "raman_active": false, "kinetic_energy": "Ag 56%, O 37%"}, {"frequency_cm-1": 116, "symmetry": "Bg", "relative_intensity": null, "raman_active": true, "kinetic_energy": "O 87%", "motion": "turns SO₄ groups"}, {"frequency_cm-1": 117, "symmetry": "Ag", "relative_intensity": null, "raman_active": true, "kinetic_energy": "O 85%"}, {"frequency_cm-1": 119, "symmetry": "Au (∥ b)", "relative_intensity": 0, "raman_active": false, "kinetic_energy": "Ag 55%, O 38%"}, {"frequency_cm-1": 122, "symmetry": "Bu (⊥ b)", "relative_intensity": 0, "raman_active": false, "kinetic_energy": "O 75%, Ag 16%", "motion": "turns SO₄ groups"}, {"frequency_cm-1": 125, "symmetry": "Bg", "relative_intensity": null, "raman_active": true, "kinetic_energy": "O 89%", "motion": "turns SO₄ groups"}, {"frequency_cm-1": 134, "symmetry": "Bu (⊥ b)", "relative_intensity": 0, "raman_active": false, "kinetic_energy": "O 67%, Ag 24%"}, {"frequency_cm-1": 134, "symmetry": "Au (∥ b)", "relative_intensity": 0, "raman_active": false, "kinetic_energy": "O 66%, Ag 24%"}, {"frequency_cm-1": 135, "symmetry": "Ag", "relative_intensity": null, "raman_active": true, "kinetic_energy": "O 72%, S 28%", "motion": "shifts SO₄ groups"}, {"frequency_cm-1": 140, "symmetry": "Bu (⊥ b)", "relative_intensity": 0, "raman_active": false, "kinetic_energy": "O 60%, Ag 35%"}, {"frequency_cm-1": 145, "symmetry": "Au (∥ b)", "relative_intensity": 0, "raman_active": false, "kinetic_energy": "O 53%, Ag 37%"}, {"frequency_cm-1": 145, "symmetry": "Ag", "relative_intensity": null, "raman_active": true, "kinetic_energy": "O 79%, S 21%", "motion": "shifts SO₄ groups"}, {"frequency_cm-1": 149, "symmetry": "Bu (⊥ b)", "relative_intensity": 2, "raman_active": false, "kinetic_energy": "O 66%, Ag 26%"}, {"frequency_cm-1": 152, "symmetry": "Bg", "relative_intensity": null, "raman_active": true, "kinetic_energy": "O 66%, S 34%", "motion": "shifts SO₄ groups"}, {"frequency_cm-1": 153, "symmetry": "Au (∥ b)", "relative_intensity": 0, "raman_active": false, "kinetic_energy": "O 65%, Ag 20%, S 15%"}, {"frequency_cm-1": 154, "symmetry": "Bu (⊥ b)", "relative_intensity": 1, "raman_active": false, "kinetic_energy": "O 52%, Ag 40%"}, {"frequency_cm-1": 157, "symmetry": "Bg", "relative_intensity": null, "raman_active": true, "kinetic_energy": "O 82%, S 18%", "motion": "shifts SO₄ groups"}, {"frequency_cm-1": 157, "symmetry": "Ag", "relative_intensity": null, "raman_active": true, "kinetic_energy": "O 71%, S 29%", "motion": "shifts SO₄ groups"}, {"frequency_cm-1": 163, "symmetry": "Bu (⊥ b)", "relative_intensity": 0, "raman_active": false, "kinetic_energy": "Ag 73%, O 25%"}, {"frequency_cm-1": 163, "symmetry": "Au (∥ b)", "relative_intensity": 0, "raman_active": false, "kinetic_energy": "Ag 70%, O 27%"}, {"frequency_cm-1": 164, "symmetry": "Au (∥ b)", "relative_intensity": 0, "raman_active": false, "kinetic_energy": "Ag 67%, O 30%"}, {"frequency_cm-1": 169, "symmetry": "Bu (⊥ b)", "relative_intensity": 0, "raman_active": false, "kinetic_energy": "Ag 80%, O 17%"}, {"frequency_cm-1": 169, "symmetry": "Ag", "relative_intensity": null, "raman_active": true, "kinetic_energy": "O 73%, S 27%", "motion": "shifts SO₄ groups"}, {"frequency_cm-1": 175, "symmetry": "Bg", "relative_intensity": null, "raman_active": true, "kinetic_energy": "O 73%, S 27%", "motion": "shifts SO₄ groups"}, {"frequency_cm-1": 175, "symmetry": "Au (∥ b)", "relative_intensity": 0, "raman_active": false, "kinetic_energy": "O 81%", "motion": "turns SO₄ groups"}, {"frequency_cm-1": 196, "symmetry": "Au (∥ b)", "relative_intensity": 0, "raman_active": false, "kinetic_energy": "O 74%, Ag 16%"}, {"frequency_cm-1": 216, "symmetry": "Bu (⊥ b)", "relative_intensity": 2, "raman_active": false, "kinetic_energy": "Ag 43%, O 37%, S 20%"}, {"frequency_cm-1": 223, "symmetry": "Au (∥ b)", "relative_intensity": 1, "raman_active": false, "kinetic_energy": "O 43%, Ag 35%, S 22%", "motion": "shifts SO₄ groups"}, {"frequency_cm-1": 223, "symmetry": "Ag", "relative_intensity": null, "raman_active": true, "kinetic_energy": "O 91%", "motion": "turns SO₄ groups"}, {"frequency_cm-1": 225, "symmetry": "Bg", "relative_intensity": null, "raman_active": true, "kinetic_energy": "O 92%", "motion": "turns SO₄ groups"}, {"frequency_cm-1": 226, "symmetry": "Au (∥ b)", "relative_intensity": 1, "raman_active": false, "kinetic_energy": "Ag 42%, O 36%, S 22%"}, {"frequency_cm-1": 231, "symmetry": "Bu (⊥ b)", "relative_intensity": 1, "raman_active": false, "kinetic_energy": "Ag 48%, O 34%, S 18%"}, {"frequency_cm-1": 245, "symmetry": "Bg", "relative_intensity": null, "raman_active": true, "kinetic_energy": "O 88%", "motion": "turns SO₄ groups"}, {"frequency_cm-1": 250, "symmetry": "Ag", "relative_intensity": null, "raman_active": true, "kinetic_energy": "O 91%", "motion": "turns SO₄ groups"}, {"frequency_cm-1": 257, "symmetry": "Ag", "relative_intensity": null, "raman_active": true, "kinetic_energy": "O 90%", "motion": "turns SO₄ groups"}, {"frequency_cm-1": 260, "symmetry": "Bg", "relative_intensity": null, "raman_active": true, "kinetic_energy": "O 91%", "motion": "turns SO₄ groups"}, {"frequency_cm-1": 266, "symmetry": "Bg", "relative_intensity": null, "raman_active": true, "kinetic_energy": "O 90%", "motion": "turns SO₄ groups"}, {"frequency_cm-1": 270, "symmetry": "Ag", "relative_intensity": null, "raman_active": true, "kinetic_energy": "O 92%", "motion": "turns SO₄ groups"}, {"frequency_cm-1": 308, "symmetry": "Au (∥ b)", "relative_intensity": 0, "raman_active": false, "kinetic_energy": "O 63%, Ag 29%", "motion": "stretches Ag–O"}, {"frequency_cm-1": 309, "symmetry": "Bu (⊥ b)", "relative_intensity": 1, "raman_active": false, "kinetic_energy": "O 63%, Ag 28%", "motion": "stretches Ag–O"}, {"frequency_cm-1": 316, "symmetry": "Bu (⊥ b)", "relative_intensity": 0, "raman_active": false, "kinetic_energy": "O 61%, Ag 30%", "motion": "stretches Ag–O"}, {"frequency_cm-1": 319, "symmetry": "Au (∥ b)", "relative_intensity": 0, "raman_active": false, "kinetic_energy": "O 66%, Ag 27%", "motion": "stretches Ag–O"}, {"frequency_cm-1": 336, "symmetry": "Bu (⊥ b)", "relative_intensity": 5, "raman_active": false, "kinetic_energy": "O 67%, Ag 25%", "motion": "stretches Ag–O"}, {"frequency_cm-1": 336, "symmetry": "Au (∥ b)", "relative_intensity": 0, "raman_active": false, "kinetic_energy": "O 67%, Ag 26%", "motion": "stretches Ag–O"}, {"frequency_cm-1": 339, "symmetry": "Au (∥ b)", "relative_intensity": 0, "raman_active": false, "kinetic_energy": "O 66%, Ag 25%", "motion": "stretches Ag–O"}, {"frequency_cm-1": 346, "symmetry": "Bu (⊥ b)", "relative_intensity": 4, "raman_active": false, "kinetic_energy": "O 67%, Ag 26%", "motion": "stretches Ag–O"}, {"frequency_cm-1": 383, "symmetry": "Bg", "relative_intensity": null, "raman_active": true, "kinetic_energy": "O 100%", "motion": "bends SO₄ groups"}, {"frequency_cm-1": 389, "symmetry": "Bg", "relative_intensity": null, "raman_active": true, "kinetic_energy": "O 100%", "motion": "bends SO₄ groups"}, {"frequency_cm-1": 396, "symmetry": "Ag", "relative_intensity": null, "raman_active": true, "kinetic_energy": "O 100%", "motion": "bends SO₄ groups"}, {"frequency_cm-1": 398, "symmetry": "Au (∥ b)", "relative_intensity": 0, "raman_active": false, "kinetic_energy": "O 99%", "motion": "bends SO₄ groups"}, {"frequency_cm-1": 398, "symmetry": "Bu (⊥ b)", "relative_intensity": 0, "raman_active": false, "kinetic_energy": "O 98%", "motion": "bends SO₄ groups"}, {"frequency_cm-1": 403, "symmetry": "Ag", "relative_intensity": null, "raman_active": true, "kinetic_energy": "O 100%", "motion": "bends SO₄ groups"}, {"frequency_cm-1": 403, "symmetry": "Bu (⊥ b)", "relative_intensity": 0, "raman_active": false, "kinetic_energy": "O 99%", "motion": "bends SO₄ groups"}, {"frequency_cm-1": 404, "symmetry": "Au (∥ b)", "relative_intensity": 0, "raman_active": false, "kinetic_energy": "O 98%", "motion": "bends SO₄ groups"}, {"frequency_cm-1": 486, "symmetry": "Bg", "relative_intensity": null, "raman_active": true, "kinetic_energy": "O 99%", "motion": "bends SO₄ groups"}, {"frequency_cm-1": 490, "symmetry": "Ag", "relative_intensity": null, "raman_active": true, "kinetic_energy": "O 99%", "motion": "bends SO₄ groups"}, {"frequency_cm-1": 498, "symmetry": "Bg", "relative_intensity": null, "raman_active": true, "kinetic_energy": "O 98%", "motion": "bends SO₄ groups"}, {"frequency_cm-1": 501, "symmetry": "Ag", "relative_intensity": null, "raman_active": true, "kinetic_energy": "O 99%", "motion": "bends SO₄ groups"}, {"frequency_cm-1": 511, "symmetry": "Bu (⊥ b)", "relative_intensity": 0, "raman_active": false, "kinetic_energy": "O 95%", "motion": "bends SO₄ groups"}, {"frequency_cm-1": 515, "symmetry": "Au (∥ b)", "relative_intensity": 0, "raman_active": false, "kinetic_energy": "O 96%", "motion": "bends SO₄ groups"}, {"frequency_cm-1": 515, "symmetry": "Bu (⊥ b)", "relative_intensity": 0, "raman_active": false, "kinetic_energy": "O 95%", "motion": "bends SO₄ groups"}, {"frequency_cm-1": 518, "symmetry": "Au (∥ b)", "relative_intensity": 0, "raman_active": false, "kinetic_energy": "O 96%", "motion": "bends SO₄ groups"}, {"frequency_cm-1": 550, "symmetry": "Bg", "relative_intensity": null, "raman_active": true, "kinetic_energy": "O 73%, S 27%", "motion": "bends SO₄ groups"}, {"frequency_cm-1": 556, "symmetry": "Bu (⊥ b)", "relative_intensity": 2, "raman_active": false, "kinetic_energy": "O 71%, S 28%", "motion": "bends SO₄ groups"}, {"frequency_cm-1": 556, "symmetry": "Bg", "relative_intensity": null, "raman_active": true, "kinetic_energy": "O 73%, S 27%", "motion": "bends SO₄ groups"}, {"frequency_cm-1": 557, "symmetry": "Ag", "relative_intensity": null, "raman_active": true, "kinetic_energy": "O 73%, S 27%", "motion": "bends SO₄ groups"}, {"frequency_cm-1": 558, "symmetry": "Ag", "relative_intensity": null, "raman_active": true, "kinetic_energy": "O 73%, S 27%", "motion": "bends SO₄ groups"}, {"frequency_cm-1": 561, "symmetry": "Bu (⊥ b)", "relative_intensity": 0, "raman_active": false, "kinetic_energy": "O 72%, S 27%", "motion": "bends SO₄ groups"}, {"frequency_cm-1": 562, "symmetry": "Au (∥ b)", "relative_intensity": 0, "raman_active": false, "kinetic_energy": "O 73%, S 27%", "motion": "bends SO₄ groups"}, {"frequency_cm-1": 567, "symmetry": "Au (∥ b)", "relative_intensity": 0, "raman_active": false, "kinetic_energy": "O 74%, S 25%", "motion": "bends SO₄ groups"}, {"frequency_cm-1": 580, "symmetry": "Bg", "relative_intensity": null, "raman_active": true, "kinetic_energy": "O 77%, S 23%", "motion": "bends SO₄ groups"}, {"frequency_cm-1": 581, "symmetry": "Ag", "relative_intensity": null, "raman_active": true, "kinetic_energy": "O 76%, S 24%", "motion": "bends SO₄ groups"}, {"frequency_cm-1": 586, "symmetry": "Bg", "relative_intensity": null, "raman_active": true, "kinetic_energy": "O 78%, S 22%", "motion": "bends SO₄ groups"}, {"frequency_cm-1": 588, "symmetry": "Ag", "relative_intensity": null, "raman_active": true, "kinetic_energy": "O 79%, S 21%", "motion": "bends SO₄ groups"}, {"frequency_cm-1": 589, "symmetry": "Bu (⊥ b)", "relative_intensity": 2, "raman_active": false, "kinetic_energy": "O 76%, S 22%", "motion": "bends SO₄ groups"}, {"frequency_cm-1": 594, "symmetry": "Au (∥ b)", "relative_intensity": 0, "raman_active": false, "kinetic_energy": "O 77%, S 22%", "motion": "bends SO₄ groups"}, {"frequency_cm-1": 594, "symmetry": "Bu (⊥ b)", "relative_intensity": 0, "raman_active": false, "kinetic_energy": "O 76%, S 22%", "motion": "bends SO₄ groups"}, {"frequency_cm-1": 599, "symmetry": "Au (∥ b)", "relative_intensity": 1, "raman_active": false, "kinetic_energy": "O 77%, S 21%", "motion": "bends SO₄ groups"}, {"frequency_cm-1": 617, "symmetry": "Ag", "relative_intensity": null, "raman_active": true, "kinetic_energy": "O 76%, S 24%", "motion": "bends SO₄ groups"}, {"frequency_cm-1": 627, "symmetry": "Bg", "relative_intensity": null, "raman_active": true, "kinetic_energy": "O 79%, S 21%", "motion": "bends SO₄ groups"}, {"frequency_cm-1": 628, "symmetry": "Ag", "relative_intensity": null, "raman_active": true, "kinetic_energy": "O 77%, S 23%", "motion": "bends SO₄ groups"}, {"frequency_cm-1": 631, "symmetry": "Bg", "relative_intensity": null, "raman_active": true, "kinetic_energy": "O 78%, S 22%", "motion": "bends SO₄ groups"}, {"frequency_cm-1": 633, "symmetry": "Bu (⊥ b)", "relative_intensity": 0, "raman_active": false, "kinetic_energy": "O 74%, S 24%", "motion": "bends SO₄ groups"}, {"frequency_cm-1": 633, "symmetry": "Au (∥ b)", "relative_intensity": 5, "raman_active": false, "kinetic_energy": "O 73%, S 24%", "motion": "bends SO₄ groups"}, {"frequency_cm-1": 635, "symmetry": "Bu (⊥ b)", "relative_intensity": 3, "raman_active": false, "kinetic_energy": "O 73%, S 24%", "motion": "bends SO₄ groups"}, {"frequency_cm-1": 641, "symmetry": "Au (∥ b)", "relative_intensity": 0, "raman_active": false, "kinetic_energy": "O 75%, S 22%", "motion": "bends SO₄ groups"}, {"frequency_cm-1": 969, "symmetry": "Bg", "relative_intensity": null, "raman_active": true, "kinetic_energy": "O 99%", "motion": "stretches S–O symmetrically"}, {"frequency_cm-1": 971, "symmetry": "Ag", "relative_intensity": null, "raman_active": true, "kinetic_energy": "O 99%", "motion": "stretches S–O symmetrically"}, {"frequency_cm-1": 972, "symmetry": "Bg", "relative_intensity": null, "raman_active": true, "kinetic_energy": "O 99%", "motion": "stretches S–O symmetrically"}, {"frequency_cm-1": 974, "symmetry": "Au (∥ b)", "relative_intensity": 2, "raman_active": false, "kinetic_energy": "O 98%", "motion": "stretches S–O symmetrically"}, {"frequency_cm-1": 975, "symmetry": "Bu (⊥ b)", "relative_intensity": 0, "raman_active": false, "kinetic_energy": "O 97%", "motion": "stretches S–O symmetrically"}, {"frequency_cm-1": 976, "symmetry": "Ag", "relative_intensity": null, "raman_active": true, "kinetic_energy": "O 98%", "motion": "stretches S–O symmetrically"}, {"frequency_cm-1": 978, "symmetry": "Bu (⊥ b)", "relative_intensity": 0, "raman_active": false, "kinetic_energy": "O 97%", "motion": "stretches S–O symmetrically"}, {"frequency_cm-1": 979, "symmetry": "Au (∥ b)", "relative_intensity": 2, "raman_active": false, "kinetic_energy": "O 97%", "motion": "stretches S–O symmetrically"}, {"frequency_cm-1": 1020, "symmetry": "Bu (⊥ b)", "relative_intensity": 17, "raman_active": false, "kinetic_energy": "O 59%, S 41%", "motion": "stretches S–O antisymmetrically"}, {"frequency_cm-1": 1024, "symmetry": "Au (∥ b)", "relative_intensity": 44, "raman_active": false, "kinetic_energy": "O 60%, S 40%", "motion": "stretches S–O antisymmetrically"}, {"frequency_cm-1": 1025, "symmetry": "Bu (⊥ b)", "relative_intensity": 31, "raman_active": false, "kinetic_energy": "O 60%, S 40%", "motion": "stretches S–O antisymmetrically"}, {"frequency_cm-1": 1033, "symmetry": "Ag", "relative_intensity": null, "raman_active": true, "kinetic_energy": "O 58%, S 42%", "motion": "stretches S–O antisymmetrically"}, {"frequency_cm-1": 1034, "symmetry": "Bg", "relative_intensity": null, "raman_active": true, "kinetic_energy": "O 58%, S 42%", "motion": "stretches S–O antisymmetrically"}, {"frequency_cm-1": 1036, "symmetry": "Au (∥ b)", "relative_intensity": 0, "raman_active": false, "kinetic_energy": "O 59%, S 41%", "motion": "stretches S–O antisymmetrically"}, {"frequency_cm-1": 1036, "symmetry": "Bu (⊥ b)", "relative_intensity": 100, "raman_active": false, "kinetic_energy": "O 58%, S 42%", "motion": "stretches S–O antisymmetrically"}, {"frequency_cm-1": 1039, "symmetry": "Bg", "relative_intensity": null, "raman_active": true, "kinetic_energy": "O 60%, S 40%", "motion": "stretches S–O antisymmetrically"}, {"frequency_cm-1": 1043, "symmetry": "Au (∥ b)", "relative_intensity": 0, "raman_active": false, "kinetic_energy": "O 57%, S 43%", "motion": "stretches S–O antisymmetrically"}, {"frequency_cm-1": 1051, "symmetry": "Ag", "relative_intensity": null, "raman_active": true, "kinetic_energy": "O 58%, S 42%", "motion": "stretches S–O antisymmetrically"}, {"frequency_cm-1": 1053, "symmetry": "Bu (⊥ b)", "relative_intensity": 21, "raman_active": false, "kinetic_energy": "O 58%, S 42%", "motion": "stretches S–O antisymmetrically"}, {"frequency_cm-1": 1058, "symmetry": "Bg", "relative_intensity": null, "raman_active": true, "kinetic_energy": "O 56%, S 44%", "motion": "stretches S–O antisymmetrically"}, {"frequency_cm-1": 1061, "symmetry": "Bu (⊥ b)", "relative_intensity": 17, "raman_active": false, "kinetic_energy": "O 62%, S 38%", "motion": "stretches S–O antisymmetrically"}, {"frequency_cm-1": 1062, "symmetry": "Ag", "relative_intensity": null, "raman_active": true, "kinetic_energy": "O 57%, S 43%", "motion": "stretches S–O antisymmetrically"}, {"frequency_cm-1": 1068, "symmetry": "Bu (⊥ b)", "relative_intensity": 6, "raman_active": false, "kinetic_energy": "O 64%, S 36%", "motion": "stretches S–O antisymmetrically"}, {"frequency_cm-1": 1069, "symmetry": "Ag", "relative_intensity": null, "raman_active": true, "kinetic_energy": "O 58%, S 42%", "motion": "stretches S–O antisymmetrically"}, {"frequency_cm-1": 1069, "symmetry": "Au (∥ b)", "relative_intensity": 0, "raman_active": false, "kinetic_energy": "O 57%, S 43%", "motion": "stretches S–O antisymmetrically"}, {"frequency_cm-1": 1073, "symmetry": "Bg", "relative_intensity": null, "raman_active": true, "kinetic_energy": "O 57%, S 43%", "motion": "stretches S–O antisymmetrically"}, {"frequency_cm-1": 1073, "symmetry": "Au (∥ b)", "relative_intensity": 6, "raman_active": false, "kinetic_energy": "O 61%, S 39%", "motion": "stretches S–O antisymmetrically"}, {"frequency_cm-1": 1077, "symmetry": "Ag", "relative_intensity": null, "raman_active": true, "kinetic_energy": "O 59%, S 41%", "motion": "stretches S–O antisymmetrically"}, {"frequency_cm-1": 1083, "symmetry": "Au (∥ b)", "relative_intensity": 4, "raman_active": false, "kinetic_energy": "O 62%, S 38%", "motion": "stretches S–O antisymmetrically"}, {"frequency_cm-1": 1111, "symmetry": "Ag", "relative_intensity": null, "raman_active": true, "kinetic_energy": "O 59%, S 41%", "motion": "stretches S–O antisymmetrically"}, {"frequency_cm-1": 1115, "symmetry": "Bg", "relative_intensity": null, "raman_active": true, "kinetic_energy": "O 58%, S 42%", "motion": "stretches S–O antisymmetrically"}, {"frequency_cm-1": 1139, "symmetry": "Bg", "relative_intensity": null, "raman_active": true, "kinetic_energy": "O 58%, S 42%", "motion": "stretches S–O antisymmetrically"}]}, "ground_state": {"method": "r²SCAN", "program": "dft", "energy_above_hull_meV_per_atom": 0, "magnetic_order": "ferrimagnetic"}, "notes_on_the_results": {"notes": ["The Born charges, as means over directions and each element's atoms, are 2.52 for Ag, 5.02 for S and −1.88 for O. A line's dipole needn't follow from the mean Born charges, since their principal values run from 1.27 to 3.66 for Ag, from 3.70 to 6.51 for S and from −4.41 to −0.72 for O.", "The remaining notes are on the crystal's structure and ground state.", "Its opposed Ag moments are equal, as in an antiferromagnet, and it counts as ferrimagnetic only because no symmetry relates their sites.", "Without a U, the gap in r²SCAN of a compound with moments on an open d shell can be several times too narrow."]}, "run_times": {"this_property": ["r²SCAN finite-difference Γ-point phonons with their ground state (48 atoms, 4×4×4 k-mesh, spin-polarised): 88 min on 16 vCPUs (AMD EPYC).", "r²SCAN single point with Berry-phase polarisation, 73 runs (48 atoms, 4×4×4 k-mesh, spin-polarised): 57 s to 5.8 min each on 16 vCPUs, summing to 2.3 h.", "HSE06 single point (48 atoms, 16 k-points, spin-polarised): 2.0 min on 16 vCPUs (AMD EPYC).", "HSE06 DFPT permittivity and Born charges with their ground state (48 atoms, 16 k-points, spin-polarised): 1.8 h on 32 vCPUs (AMD EPYC).", "Together these used 120 vCPU-hours."]}}